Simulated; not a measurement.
{"formula": "SrLaAgSe3", "space_group": "P2_1/m", "property": "relaxed structure and formation energy", "method": {"name": "r²SCAN+rVV10", "program": "dft"}, "notes": ["The hull is built from a list of measured and predicted phases of these elements, in the same method. Most of those were relaxed by a learned potential and then loosely by DFT, which in a few left the potential's cell as it was.", "In our tests the cohesive energies of 22 transition metals missed by 0.4 eV per atom on average, and a compound carries its elements' errors in proportion.", "A label such as Se1 counts that element's sites, in the structure's order.", "Our list of phases has no other structure of this formula, so none was compared.", "r²SCAN+rVV10 puts Cu's and Ag's filled d levels too high, so such a compound's gap is typically 0.6 to 1.1 eV too narrow, and can close."], "values": {"formation_energy_eV_per_atom": -1.781, "energy_above_hull_meV_per_atom": 38, "cohesive_energy_eV_per_atom": 4.69, "band_gap_eV": 1.52, "gap_is_direct": true, "least_direct_gap_eV": 1.52, "density_g_per_cm3": 5.74, "volume_Å3_per_atom": 27.55, "magnetic_order": "none", "dimensions_of_bonding": 3, "is_polar": false, "nearest_neighbours_Å": {"Ag–Se": 2.64, "La–Se": 2.97, "Sr–Se": 3.14}, "neighbours": {"Ag": "4 Se (1 at 2.64, 2 at 2.72 and 1 at 2.89 Å), 2 Ag at 2.88 Å, 1 Sr at 3.47 Å and 2 La at 3.51 Å", "Sr": "7 Se at 3.14 to 3.45 Å", "La": "6 Se at 2.97 to 3.08 Å and 2 Ag at 3.51 Å [LaSe₆ octahedron, angles 80 to 103°]", "Se1": "1 Ag at 2.64 Å, 2 La at 2.97 Å and 2 Sr at 3.24 Å", "Se2": "3 La (1 at 2.99 and 2 at 3.02 Å) and 2 Sr at 3.14 Å", "Se3": "3 Ag (2 at 2.72 and 1 at 2.89 Å), 1 La at 3.08 Å and 3 Sr (2 at 3.20 and 1 at 3.45 Å)"}, "lowest_mixture_of_other_formulas": [{"formula": "SrLa2Se4", "space_group": "I-42d", "share_of_atoms": 0.583, "formation_energy_eV_per_atom": -2.382, "structure_is_from": "the Materials Project"}, {"formula": "Ag2Se", "space_group": "P2_12_12_1", "share_of_atoms": 0.25, "formation_energy_eV_per_atom": -0.125, "structure_is_from": "the Materials Project"}, {"formula": "SrSe", "space_group": "Fm-3m", "share_of_atoms": 0.167, "formation_energy_eV_per_atom": -2.388, "structure_is_from": "the Materials Project"}], "energy_above_that_mixture_meV_per_atom": 38}, "structure": {"cell": {"a": 7.897, "b": 4.274, "c": 10.053, "beta": 103}, "sites": [["Ag", "2e", 0.0842, 0.25, 0.0858], ["Sr", "2e", 0.2795, 0.25, 0.8094], ["La", "2e", 0.719, 0.25, 0.6463], ["Se", "2e", 0.0147, 0.25, 0.3309], ["Se", "2e", 0.549, 0.25, 0.3485], ["Se", "2e", 0.7191, 0.25, 0.9531]], "relaxed_in": "r²SCAN+rVV10", "before_relaxation": {"source": "a calculated one from the Open Quantum Materials Database", "space_group": "P2_1/m", "cell": {"a": 8.153, "b": 4.256, "c": 10.077, "beta": 104.69}, "sites": [["Ag", "2e", 0.0868, 0.25, 0.0882], ["Sr", "2e", 0.2542, 0.25, 0.7956], ["La", "2e", 0.7037, 0.25, 0.655], ["Se", "2e", 0.0375, 0.25, 0.3396], ["Se", "2e", 0.5615, 0.25, 0.3484], ["Se", "2e", 0.724, 0.25, 0.961]]}}, "notes_on_the_results": {"notes": ["DFT reaches this structure both by itself and after a learned potential has taken the relaxation's first steps. No distortion of lower symmetry was looked for, except any that an order of spins or orbitals brings, so the crystal may be unstable against one.", "Through its 4 Se, Ag shares edges with 2 Ag, 3 Sr and 2 La, and corners with 2 Ag (Ag–Se–Ag 103°), 5 Sr and 1 La. Through its 7 Se, Sr shares faces with 2 Sr and 1 La, edges with 3 Ag, 2 Sr and 1 La, and corners with 5 Ag and 8 La. Through its 6 Se, La shares a face with 1 Sr, edges with 2 Ag, 1 Sr and 4 La, and corners with 1 Ag and 8 Sr.", "The formation energy is relative to fcc Ag, fcc Sr (ferromagnetic in r²SCAN+rVV10, unlike the real metal; the moments lower that metal by about 8 meV per Sr atom), double hcp La and trigonal Se.", "No moments survive from a start with parallel spins.", "The band gap is direct, at Γ."], "on_the_method": {"known_error": "On compounds with a large volume per atom in our tests, it missed measured formation enthalpies by 0.06 eV per atom and volumes by 1.7% on average. Its competing phases and elements may have used any of our builds. Put on one zero, their energies agreed within 0.13 meV per atom in nine of ten, but about one magnetic run in fifty ended in another state."}}, "run_times": {"relaxation_and_ground_state": ["The learned potential PET-MAD, first guess at the structure, which DFT may not use (12 atoms): 16 s on 4 vCPUs (AMD EPYC).", "r²SCAN+rVV10 single point, 2 runs (12 atoms, 30 k-points, spin-polarised): 17 to 27 s each on 4 vCPUs (AMD EPYC).", "r²SCAN+rVV10 single point (12 atoms, 120 k-points): 9 s on 16 vCPUs (AMD EPYC).", "r²SCAN+rVV10 relaxation (12 atoms, 30 k-points, 6 steps): 12 s on 16 vCPUs (AMD EPYC).", "r²SCAN+rVV10 relaxation (12 atoms, 18 k-points, 6 steps): 24 s on 4 vCPUs (AMD EPYC).", "r²SCAN+rVV10 single point with band energies (12 atoms, 30 k-points, bands at 84 k-points): 16 s on 16 vCPUs (AMD EPYC).", "r²SCAN+rVV10 single point with band energies (12 atoms, 30 k-points, bands at 11 k-points): 17 s on 4 vCPUs (AMD EPYC).", "Together these used 17 vCPU-minutes."]}}